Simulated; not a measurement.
{"formula": "LiMnPO4", "space_group": "Pnma", "property": "the electronic and static permittivities, Born charges and optical vibrations at Γ", "method": {"name": "the dielectric response, starting from the crystal as relaxed in r²SCAN+D4", "program": "our DFT code", "run_in": "r²SCAN+D4, with HSE06's ε∞", "as_run": ["Our DFT code calculated the vibrations at Γ and the Born charges in r²SCAN+D4, from the forces and the Berry phases with atoms moved, for the relaxed crystal, in its magnetic order. Perturbation theory here doesn't take that functional with spin, so the electronic permittivity is HSE06's, on the same structure. In our tests HSE06's electronic permittivity was 5% below the measured one in MnO, and 7 to 25% below PBEsol+U's in four oxides."], "by_quantity": ["birefringence: HSE06, on the structure from r²SCAN+D4, of the electrons alone, at long wavelengths; in size", "electronic permittivity: HSE06, on the structure from r²SCAN+D4", "refractive index: HSE06, on the structure from r²SCAN+D4, of the electrons alone, at long wavelengths"], "in_general": "Perturbation theory gives the electronic permittivity and, except in most magnets, the Born charges. Where it can't take the ground state's functional, another stands in. Harmonic vibrations give the ions' part. Against measurements, r²SCAN's electronic permittivity was typically 5% off (HSE06's 2%), at worst 31% high or 66% low, and the top frequency 3%. Across 120 crystals, r²SCAN's static permittivity was typically 4% off below 20, and 21% above. Our DFT code gives the electrons' response and force constants. A repeat uses VASP. Our own scripts take slopes where runs give only forces or Berry phases, impose symmetry and sum rules, find the modes, and apply Gonze and Lee's formulas."}, "notes": ["Our DFT code calculated the vibrations at Γ and the Born charges in r²SCAN+D4, from the forces and the Berry phases with atoms moved, for the relaxed crystal, in its magnetic order. Perturbation theory here doesn't take that functional with spin, so the electronic permittivity is HSE06's, on the same structure. In our tests HSE06's electronic permittivity was 5% below the measured one in MnO, and 7 to 25% below PBEsol+U's in four oxides."], "values": {"electronic_permittivity": "2.82 (in HSE06, on the structure from r²SCAN+D4)", "static_permittivity": 9.1, "refractive_index": "1.679 (in HSE06, on the structure from r²SCAN+D4)", "birefringence": "0.015 (in HSE06, on the structure from r²SCAN+D4)", "lowest_optical_vibration_at_Γ_in_cm⁻¹": "87 (in r²SCAN+D4)", "highest_vibration_at_Γ_without_the_longitudinal_shift_in_cm⁻¹": "1132 (in r²SCAN+D4)", "highest_vibration_at_Γ_with_the_longitudinal_shift_in_cm⁻¹": 1171}, "structure": {"cell": {"a": 10.367, "b": 6.077, "c": 4.702}, "sites": [["Li", "4a", 0, 0, 0], ["Mn", "4c", 0.2192, 0.25, 0.4689], ["P", "4c", 0.4093, 0.25, 0.9093], ["O", "4c", 0.0469, 0.25, 0.7152], ["O", "4c", 0.4062, 0.25, 0.2332], ["O", "8d", 0.1607, 0.5482, 0.2766]], "relaxed_in": "r²SCAN+D4", "starting_structure": "a measured one from the Crystallography Open Database"}, "notes_on_the_results": {"notes": ["Electronic permittivity ε∞, with the ions held: 2.84 along a, 2.82 along b and 2.79 along c, with a mean of 2.82. Well below the gap and above the vibrations, the mean gives a refractive index of 1.679, and the birefringence is 0.015.", "Born charges in e, as means over directions: Li +1.11 (principal values +0.83, +1.16 and +1.34), Mn +2.44 (principal values +2.14, +2.56 and +2.62), P +3.37, O1 −1.71 (principal values −2.48, −1.40 and −1.26), O2 −1.67 (principal values −2.44, −1.37 and −1.19), O3 −1.77 (principal values −2.46, −1.67 and −1.17).", "Static permittivity, with the ions free and the cell held: 9.25 along a, 9.79 along b and 8.19 along c, with a mean of 9.08. Of the 6.26 that the ions add to the mean, 1.29 comes from the vibration at 235 cm⁻¹ (kinetic energy 38% Mn, 30% O and 22% Li) and 1.23 from that at 145 cm⁻¹ (70% Li and 21% O). The lowest vibration that adds 0.1 or more is at 129 cm⁻¹ (53% O, 27% P and 15% Li), and adds 0.21. The polar vibrations' mean frequency, weighted by what each adds and taken over inverse squares, is 212 cm⁻¹.", "Optical vibrations at Γ, without the longitudinal shift, run from 87 to 1132 cm⁻¹, and number 81. The lowest one's kinetic energy is 43% O, 25% P and 24% Mn, and the highest one's 56% O and 43% P. With the field that a long polar wave brings, the highest frequency in any direction is 1171 cm⁻¹.", "For comparison, the crystal was relaxed again and calculated wholly in PBEsol, with a U of 3.9 eV on Mn, without dispersion forces. Its volume there is 1.9% larger. That gives a mean electronic permittivity of 3.04 and a static one of 9.76, with the lowest vibration at 86 cm⁻¹."]}, "run_times": {"this_calculation": ["Our DFT code, r²SCAN+D4 finite-difference Γ-point phonons with their ground state (28 atoms, 36 k-points, spin-polarised): 30 min on 16 vCPUs (AMD EPYC).", "Our DFT code, r²SCAN+D4 single point with Berry-phase polarisation, 26 runs (28 atoms, 60 k-points, spin-polarised): 47 s to 2.8 min each on 16 vCPUs, summing to 35 min.", "Our DFT code, HSE06 single point (28 atoms, 12 k-points, spin-polarised): 53 s on 16 vCPUs (AMD EPYC).", "Our DFT code, HSE06 DFPT permittivity and Born charges with their ground state (28 atoms, 12 k-points, spin-polarised): 4.8 min on 32 vCPUs (AMD EPYC).", "Our DFT code, PBEsol+U single point (28 atoms, 36 k-points, spin-polarised): 20 s on 4 vCPUs (AMD EPYC).", "Our DFT code, PBEsol+U single point (28 atoms, 126 k-points, spin-polarised): 30 s on 16 vCPUs (AMD EPYC).", "Our DFT code, PBEsol+U relaxation (28 atoms, 36 k-points, spin-polarised, 6 steps): 12 s on 16 vCPUs (AMD EPYC).", "Our DFT code, PBEsol+U single point with band energies, 3 runs (28 atoms, 126 k-points, spin-polarised): from 20 s (bands at 15 k-points) to 43 s (bands at 73 k-points) on 16 vCPUs, summing to 92 s.", "Our DFT code, PBEsol+U DFPT Γ-point phonons, permittivity and Born charges with their ground state (28 atoms, 36 k-points, spin-polarised): 20 min on 16 vCPUs (Intel Xeon).", "Together these used 26 vCPU-hours."]}}